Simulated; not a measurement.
{"property": "core-level binding energies and their shifts (XPS)", "surface": "Mo(110), with half a layer of O in threefold hollows (2×1)", "species": "EtOH (ethanol), adsorbed whole. Its O is bonded to 2 Mo of the surface.", "structure_from": "r²SCAN+rVV10 in our DFT code relaxed it, after a search with a learned potential. It's the lowest structure found in which the adsorbate stays whole, and its reactions, which may lead lower, weren't searched for. In that functional it lies at -1.12 eV from the clean slab and the free adsorbate.", "series": ["Core levels after adsorption of water and the alcohols, ROH, on Mo(110), with half a layer of O in threefold hollows (2×1), changing the group R", "Core levels after adsorption of ethyl compounds, EtX, on Mo(110), with half a layer of O in threefold hollows (2×1), changing the head group X", "Core levels after adsorption of EtOH on metals with adsorbed O, changing the metal, with its usual cover of O", "Core levels after adsorption of EtOH on the metals, nitrides and oxides that meet in selective deposition, changing the surface"], "slab": "The slab was cut from the bulk crystal, with 4 atomic layers. The lowest 2 are held at the bulk's places. Here its cell has 64 Mo, 9 O, 2 C and 6 H in all, on 1.12 nm², which makes 0.89 of the added species per nm². The pattern of O is borrowed from W(110).", "definition": "A binding energy is the energy that takes one electron out of that atom's core shell, with the other electrons relaxed and the nuclei held, as in the main line of an X-ray photoelectron spectrum (XPS). It counts from the Fermi level. For a shift from a gas, the clean face's work function is added. A shift is this line less the other, so that a positive one is a higher binding energy. Its initial-state part is the change in the depth of the shell's Kohn–Sham level without a hole, and its final-state part is the rest, which is negative where the hole is better screened. Satellites, multiplets and vibrations are left out.", "method": "Plane-wave PAW DFT in VASP 6.6.1, in r²SCAN, RPBE and PBEsol, all on that one structure, with a cutoff of 450 eV, real-space projectors, Gaussian smearing of 0.15 eV, a Γ-centred 3×3 mesh, and the Coulomb kernel cut off across the vacuum. The PAW files are Mo_sv, O, C and H. Each energy is the difference of two self-consistent total energies, with and without the hole (ΔSCF). The hole is spherical and has no spin, and the rest of the core is frozen. The runs have no spin. The electron goes to the Fermi level. Our own classical correction, for a charge and its mirror image with the calculated dipole, takes out the repulsion of the hole's periodic images. Charges are Bader's, from critic2, and count the hole's own. They're only a rough guide to a shift, since a hole makes its atom's basin swell, and the border between two atoms of one element moves easily. So a species' gain of Bader electrons overstates what the hole draws from the slab, most of all where its atom is bonded to the surface. A bond here is a distance within about 0.4 Å of the sum of two covalent radii.", "scale": "The calculation gives only differences, so each functional is made to match one measured line of each element, which no shift depends on: O 1s at 539.9 eV in H2O gas (as given by Ozaki et al., 2016); C 1s at 290.84 eV in CH4 gas (as given by Wang and Chong, 2025); Mo 3d5/2 at 227.9 eV from the Fermi level in molybdenum (as given by the X-Ray Data Booklet).", "known_errors": "Our lab check was on faces of metals, clean and with atoms or small molecules. r²SCAN missed 19 measured shifts of the substrate's own top atoms by 0.07 eV on average, or 20% of their mean size (RPBE by 0.06 eV and PBEsol by 0.06 eV), and by 0.1 at most, and had the right sign in 15 of the 15 of 0.2 eV or more. It missed 34 binding energies by 0.20 eV on average, or 0.05% (RPBE by 0.26 eV and PBEsol by 0.27 eV), and by 0.7 at most. In a change of those from one species or surface to another it missed by 0.29 eV, or 23% of the changes' mean size. That met our own marks. On the molecules by which we chose the PAW files, r²SCAN's shifts differed on average from those of all-electron PySCF, whose whole core relaxes, by 0.03 eV for O (2%; 8 molecules; 0.05 eV in the final-state part alone), 0.05 eV for C (1%; 10 molecules; 0.03 eV in the final-state part alone) and 0.17 eV for Mo (3%; 4 molecules; 0.04 eV in the final-state part alone). In tests on Al, Cu or Ru, a line moved by 0.02 eV on average and 0.07 at most with the holes twice as far apart, at the same coverage (6 holes, in PBEsol); by 0.01 eV on average and 0.02 at most with a finer k-mesh (6 holes, in PBEsol); by 0.04 eV on average and 0.14 at most with a cutoff of 600 eV and exact projectors (6 holes, in r²SCAN). At the top of a tall species the holes' distance moved one by 0.11 eV. No thicker slab of a metal was tested. No shift of a surface species from a free molecule was checked against measurements, and such a one also has the error of the face's vacuum level. The lines are for this coverage, and include the field of the species in the other cells. In three PBEsol tests outside metals, a quarter of the coverage moved a line by 0.14 to 0.37 eV, or 14 to 27% of the species' change to the vacuum level. A line also depends on its structure: bonds 0.02 Å shorter moved one molecule's Hf 4f by 0.22 eV.", "substrate": {"about": "Its own lines are of a hole in a supercell of 64 atoms of the bulk crystal, at the slab's calculated lattice. The scales' crystals have lattices of their own, so even a pure metal's line can differ a little from the one that sets its scale.", "binding_energy_eV": {"Mo 3d5/2": {"r²SCAN": 227.9, "RPBE": 227.9, "PBEsol": 227.9}}, "clean_face's_work_function_eV": {"r²SCAN": 5.09, "RPBE": 4.9, "PBEsol": 5.16}, "work_function_with_the_species_in_r²SCAN_eV": 4.07}, "lines": [{"line": "O 1s", "atom": "O1", "which_is": "O in EtOH, bonded to H and C, and to 2 Mo of the surface", "atoms_like_it_with_itself": 1, "bond_lengths_ang": {"H": [0.97], "C": [1.47], "surface Mo": [2.37, 2.38]}, "height_over_the_clean_face's_outermost_heavy_atom_ang": 0.9, "binding_energy_eV": {"r²SCAN": 533.88, "RPBE": 533.83, "PBEsol": 533.88}, "shifts": [{"from": "free EtOH's O bonded to H and C", "eV": {"r²SCAN": 0.21, "RPBE": 0.0, "PBEsol": 0.2}, "initial-state_part_in_r²SCAN_eV": 3.44, "final-state_part_in_r²SCAN_eV": -3.23}], "in_r²SCAN": {"bader_charge_without_and_with_the_hole_e": [-1.22, -0.83], "species'_gain_of_bader_electrons_with_the_hole": 0.36, "correction_for_the_hole's_images_already_included_eV": -0.04}}, {"line": "C 1s", "atom": "C2", "which_is": "C in EtOH, bonded to 2 H, O and C", "atoms_like_it_with_itself": 1, "bond_lengths_ang": {"H": [1.09, 1.09], "O": [1.47], "C": [1.5]}, "height_over_the_clean_face's_outermost_heavy_atom_ang": 2.0, "binding_energy_eV": {"r²SCAN": 286.86, "RPBE": 286.77, "PBEsol": 286.72}, "shifts": [{"from": "free EtOH's C bonded to 2 H, O and C", "eV": {"r²SCAN": -0.39, "RPBE": -0.59, "PBEsol": -0.48}, "initial-state_part_in_r²SCAN_eV": 1.98, "final-state_part_in_r²SCAN_eV": -2.37}], "in_r²SCAN": {"bader_charge_without_and_with_the_hole_e": [0.36, -0.67], "species'_gain_of_bader_electrons_with_the_hole": 0.4, "correction_for_the_hole's_images_already_included_eV": -0.1}}, {"line": "C 1s", "atom": "C3", "which_is": "C in EtOH, bonded to 3 H and C", "atoms_like_it_with_itself": 1, "bond_lengths_ang": {"H": [1.09, 1.09, 1.09], "C": [1.5]}, "height_over_the_clean_face's_outermost_heavy_atom_ang": 3.0, "doubt": "With a hole in every cell the work function is under 2 eV, so the species probably draws too many electrons. In one such test, putting the holes twice as far apart cut those by 30%, and the line by 0.11 eV.", "binding_energy_eV": {"r²SCAN": 285.8, "RPBE": 285.88, "PBEsol": 285.75}, "shifts": [{"from": "free EtOH's C bonded to 3 H and C", "eV": {"r²SCAN": 0.16, "RPBE": 0.07, "PBEsol": 0.14}, "initial-state_part_in_r²SCAN_eV": 1.67, "final-state_part_in_r²SCAN_eV": -1.51}], "in_r²SCAN": {"bader_charge_without_and_with_the_hole_e": [-0.01, -1.12], "species'_gain_of_bader_electrons_with_the_hole": 0.29, "correction_for_the_hole's_images_already_included_eV": -0.27}}, {"line": "Mo 3d5/2", "atom": "Mo4", "which_is": "surface Mo bonded to 2 O and 10 Mo, and to O of the species", "atoms_like_it_with_itself": 1, "bond_lengths_ang": {"O": [2.04, 2.09], "Mo": "2.60 to 3.17", "species O": [2.38]}, "height_over_the_clean_face's_outermost_heavy_atom_ang": -1.1, "binding_energy_eV": {"r²SCAN": 228.37, "RPBE": 228.32, "PBEsol": 228.33}, "shifts": [{"from": "the substrate's own line", "eV": {"r²SCAN": 0.48, "RPBE": 0.43, "PBEsol": 0.43}, "initial-state_part_in_r²SCAN_eV": 0.55, "final-state_part_in_r²SCAN_eV": -0.07}], "in_r²SCAN": {"bader_charge_without_and_with_the_hole_e": [0.71, 0.25], "correction_for_the_hole's_images_already_included_eV": 0.0}}, {"line": "Mo 3d5/2", "atom": "Mo5", "which_is": "surface Mo bonded to O and 10 Mo, and to O of the species", "atoms_like_it_with_itself": 1, "bond_lengths_ang": {"O": [2.05], "Mo": "2.60 to 3.18", "species O": [2.37]}, "height_over_the_clean_face's_outermost_heavy_atom_ang": -1.1, "binding_energy_eV": {"r²SCAN": 228.19, "RPBE": 228.14, "PBEsol": 228.14}, "shifts": [{"from": "the substrate's own line", "eV": {"r²SCAN": 0.3, "RPBE": 0.24, "PBEsol": 0.25}, "initial-state_part_in_r²SCAN_eV": 0.43, "final-state_part_in_r²SCAN_eV": -0.13}], "in_r²SCAN": {"bader_charge_without_and_with_the_hole_e": [0.51, 0.08], "correction_for_the_hole's_images_already_included_eV": 0.0}}], "agreement_of_the_functionals": {"shifts_whose_sign_they_agree_on": 3, "shifts_whose_sign_they_disagree_on": 0, "other_shifts_within_0.1_eV_of_zero_in_one_or_more": 2, "their_mean_span": "0.12 eV, or 39% of the shifts' mean size"}, "clean_face's_top_atoms'_binding_energies_in_r²SCAN_eV": ["O bonded to 3 Mo, 0.0 Å deep: 530.12", "Mo bonded to 2 O and 10 Mo, 1.1 Å deep: 228.29", "Mo bonded to O and 10 Mo, 1.2 Å deep: 228.05", "Mo bonded to 14 Mo, 3.4 Å deep: 228.01"], "structure": {"about": "In Å, with z along the outward normal. The atoms with lines are numbered, and the rest of the species and the slab's nearest atoms follow.", "cell_ang": [[10.891, 0.0, 0.0], [-3.63, 10.268, 0.0], [0.0, 0.0, 22.0]], "atoms": ["O1 0.00 0.00 0.00", "C2 0.08 0.99 1.09", "C3 1.02 0.49 2.15", "Mo4 -1.33 -0.03 -1.97", "Mo5 1.26 -0.01 -2.00", "H 2.01 0.32 1.73", "H 0.66 -0.43 2.61", "H 1.10 1.24 2.94", "H -0.94 1.15 1.44", "H 0.45 1.89 0.61", "H -0.29 -0.86 0.36", "O -2.78 0.89 -0.86", "O 2.70 0.89 -0.85", "O -1.85 -1.72 -0.86", "O 1.77 3.44 -0.88", "Mo 2.16 -2.51 -2.06", "Mo -2.26 2.51 -2.01", "Mo 0.43 -1.30 -4.26", "Mo 2.27 1.26 -4.20", "Mo -0.47 1.25 -4.25", "Mo -2.28 -1.32 -4.22", "Mo -0.46 -2.65 -2.03", "Mo 0.34 2.66 -2.11", "Mo 4.10 -0.06 -1.99", "Mo -4.19 0.06 -2.06", "O 3.58 -1.69 -0.87", "Mo -3.29 -2.51 -2.07", "Mo 3.19 2.49 -2.00", "Mo -3.18 1.25 -4.21", "Mo 3.16 -1.30 -4.20"]}, "run_times": ["the ground state of a slab in VASP, in PBEsol and then RPBE and then r²SCAN (81 atoms): 2,522 s on 16 vCPUs (AMD EPYC).", "a core hole of a slab in VASP, in PBEsol and then RPBE and then r²SCAN, 5 runs (81 atoms): 2,681 to 5,348 s each on 16 vCPUs (AMD EPYC)."]}